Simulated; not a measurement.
{"formula": "Li3CuU2Se6", "space_group": "P-1", "property": "magnetic ground state among collinear orders", "method": {"name": "r²SCAN", "program": "dft", "known_error": "On compounds of Ce, Yb and the actinides in our tests, it told rightly whether a magnet has a net moment or is an antiferromagnet in 29 of 41, and gave moments to 30 of 43 that have no magnetic order. Its competing phases and elements may have used any of our builds. Put on one zero, their energies agreed within 0.13 meV per atom in nine of ten, but about one magnetic run in fifty ended in another state."}, "notes": ["The moments are spins alone, and a site's is that within a sphere whose radius is about 0.4 of its atom's shortest bond.", "A label such as U2 counts that element's sites, in the structure's order.", "The values with spin–orbit coupling rest on a further run, with no atom moved and the spins started along c. All the others leave it out. A small change in an actinide's spin doesn't show that the coupling matters little.", "The polarisation is averaged over about 0.1 eV.", "A partly filled 5f shell has several states in r²SCAN, and a calculation can end in one that is up to 0.1 eV per atom above the lowest, with another gap and another ranking of the magnetic orders. An order of the 5f electrons can distort a crystal far more here than it really does: in our tests it strained a cubic one by 3.5%.", "The moments on uranium are the spins alone, without the orbital moment, which opposes the spin and is usually as large or larger. The real moments on uranium, and their order, may be quite different, or they may vanish.", "r²SCAN can give a metal moments that are too large, or that the real one lacks, and can choose the wrong order."], "caution": "Some of these results are doubtful; see the notes after them.", "values": {"magnetic_order": "ferromagnetic", "kind_of_order_is_decided_in_this_method": false, "net_moment_μB_per_formula_unit": 4.0, "magnetisation_T": 0.17, "site_moments_μB": {"Cu": -0.04, "U2": 2.05, "U1": 2.02, "Se2": -0.07, "Se5": -0.06, "Se4": -0.06, "Se3": -0.08, "Se1": -0.07, "Se6": -0.06}, "spin_polarisation_at_fermi_level_percent": 100, "whole_band_gap_of_the_insulating_spin_eV": 2.18, "with_spin_orbit": {"sizes_of_spin_moments_μB": {"U": 1.89}, "net_spin_moment_μB_per_formula_unit": 3.79}, "without_it_on_the_same_k_points": {"sizes_of_spin_moments_μB": {"U": 2.03}, "net_spin_moment_μB_per_formula_unit": 4.0}, "list_of_orders_from_another_structure_or_filling": [{"order": "parallel spins", "energy_meV_per_magnetic_atom": 0}, {"order": "spins opposed in none of the U–U pairs at 3.99 Å, none at 4.00 Å and all at 6.86 Å", "energy_meV_per_magnetic_atom": 0.4}, {"order": "spins opposed in none of the U–U pairs at 3.99 Å, all at 4.00 Å and none at 6.86 Å", "energy_meV_per_magnetic_atom": 17.3}, {"order": "spins opposed in none of the U–U pairs at 3.99 Å, all at 4.00 Å and all at 6.86 Å", "energy_meV_per_magnetic_atom": 17.4}, {"order": "spins opposed in all of the U–U pairs at 3.99 Å, all at 4.00 Å and half at 6.86 Å", "energy_meV_per_magnetic_atom": 76}]}, "structure": {"cell": {"a": 7.177, "b": 7.939, "c": 10.629, "alpha": 80.23, "beta": 77.9, "gamma": 73.29}, "sites": [["Li", "2i", 0.2105, 0.4261, 0.0927], ["Li", "2i", 0.2249, 0.0866, 0.4286], ["Li", "2i", 0.229, 0.7653, 0.7491], ["Cu", "2i", 0.4491, 0.2021, 0.7249], ["U", "2i", 0.2458, 0.5812, 0.4195], ["U", "2i", 0.2465, 0.9205, 0.0814], ["Se", "2i", 0.0072, 0.4065, 0.3412], ["Se", "2i", 0.0143, 0.7516, 0.9873], ["Se", "2i", 0.0163, 0.914, 0.3312], ["Se", "2i", 0.484, 0.5836, 0.1688], ["Se", "2i", 0.4917, 0.7524, 0.506], ["Se", "2i", 0.4956, 0.0899, 0.1636]], "relaxed_in": "r²SCAN", "starting_structure": "a calculated one from the Alexandria database"}, "ground_state": {"method": "r²SCAN", "program": "dft", "energy_above_hull_meV_per_atom": 33}, "notes_on_the_results": {"notes": ["By their coarse meshes of k-points, the list's energies can be several meV off.", "The runs in the list of orders had another structure, spin state or filling of the orbitals than the ground state, so their energies don't measure the coupling of its spins.", "The crystal's relaxation began in space group C2/m with 12 atoms in the primitive cell, and didn't keep that symmetry.", "The magnetic order is undecided, since an order that lay near or below parallel spins in rougher runs has no final run on this structure. The values are for the lowest that has one.", "This is the lowest state found from 14 collinear starts. The list's distances and energies, per U, are from rougher runs with fewer k-points, on the structure to which parallel spins first relaxed. With the two compared states relaxed and with the full k-points, the best other state (spins opposed in 1/4 of the pairs at 3.99 Å, half at 4.00 Å and 5/8 at 6.86 Å) lies 19.1 meV per U higher. The gap depends on the magnetic order: on the k-points of the final runs in r²SCAN, an order with opposed spins at +19.1 meV per U has a gap of about 0.4 eV, where the given order has none. The list leaves out further states, from +19.2 up.", "Parallel spins gain 196 meV per U by a distortion that changes the crystal's symmetry, to which an opposed order led. Much of that gain may come from another filling of the f orbitals, and not from the atoms' moves.", "Another order, which lay 0.4 meV per U above parallel spins in the rougher runs, has no final run on this state's structure. So their lead may be smaller.", "It is a half-metal, with its gap in the minority spin. r²SCAN puts the filled 5f levels of uranium too high and the empty ones too low, which can close a gap, and then makes its magnetic order and spin polarisation unreliable.", "The ground state's bands, in r²SCAN, touch or overlap only slightly, and that functional can close a real gap."]}}